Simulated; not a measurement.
{"formula": "Ag2CdSnSe3S", "space_group": "Cm", "property": "dielectric response", "method": {"name": "r²SCAN perturbation theory for the field, and r²SCAN+rVV10 finite displacements for the vibrations, at 0 K", "program": "dft", "known_error": "In our tests against measurements, in r²SCAN, electronic permittivities were typically 5% off (81 crystals)."}, "notes": ["The remaining notes are on the crystal's structure and ground state.", "The ground state's two gaps alone don't show whether spin–orbit coupling has inverted the bands.", "r²SCAN+rVV10 puts Cu's and Ag's filled d levels too high, so such a compound's gap is typically 0.6 to 1.1 eV too narrow, and can close."], "caution": "Some of these results are doubtful; see the notes after them.", "values": {"static_permittivity": null, "electronic_permittivity": null, "ionic_permittivity": null, "refractive_index": null, "principal_refractive_indices": null, "birefringence": null, "reflectance_below_the_gap": null, "electronic_polarisability_Å3_per_formula_unit": null, "static_permittivity_tensor": null, "electronic_permittivity_tensor": null, "born_charges_e": null, "infrared_active_frequencies_cm-1": null, "permittivity_that_each_adds": null, "other_optical_frequencies_cm-1": null, "highest_polar_longitudinal_frequency_cm-1": null}, "structure": {"cell": {"a": 8.291, "b": 8.4, "c": 7.368, "beta": 123.91}, "sites": [["Ag", "4b", 0, 0.2329, 0], ["Cd", "2a", 0.497, 0, 0.4807], ["Sn", "2a", 1.0028, 0, 0.487], ["Se", "2a", 0.6323, 0, 0.2278], ["Se", "4b", 0.1203, 0.2435, 0.7353], ["S", "2a", 0.1244, 0, 0.2531]], "relaxed_in": "r²SCAN+rVV10", "starting_structure": "a calculated one from the Open Quantum Materials Database"}, "ground_state": {"method": "r²SCAN+rVV10", "program": "dft", "energy_above_hull_meV_per_atom": 18, "magnetic_order": "none"}, "notes_on_the_results": {"notes": ["The numbers that follow are only as calculated, and are too unsure to count as results. In r²SCAN+rVV10 the least direct gap is only 0.24 eV, which is too small for us to rely on the response to a field. The response to a field didn't converge with the k-points. The DFT code puts the error of ε∞ at 1.8.", "Electronic permittivity ε∞, with the ions held: 8.69 along b, and from 8.59 to 8.90 in the plane of a and c, with a mean of 8.73. Well below the gap and above the vibrations, the mean gives a refractive index of 2.954, and the birefringence is 0.052.", "Born charges in e, as means over directions: Ag +1.25, Cd +2.34 (principal values +1.73, +2.63 and +2.65), Sn +2.98, Se1 −1.88 (principal values −2.70, −1.69 and −1.23), Se2 −1.88 (principal values −2.74, −1.67 and −1.22), S −2.19 (principal values −3.17, −1.88 and −1.52).", "Static permittivity, with the ions free and the cell held: 12.3 along b, and from 10.8 to 12.2 in the plane of a and c, with a mean of 11.8. Of the 3.07 that the ions add to the mean permittivity, 0.32 comes from the vibration at 223 cm⁻¹ (kinetic energy 55% Se and 42% Sn), 0.29 from that at 144 cm⁻¹ (59% Se, 28% Ag and 11% Sn) and 0.26 from that at 126 cm⁻¹ (42% Ag, 26% Cd, 15% Sn and 14% Se). The lowest vibration that adds 0.1 or more is at 33 cm⁻¹ (71% Ag and 16% Se), and adds 0.14. The polar vibrations' mean frequency, weighted by what each adds and taken over inverse squares, is 107 cm⁻¹. That leaves out those under 33 cm⁻¹, which together add only 0.02.", "Optical vibrations at Γ, without the longitudinal shift, run from 22 to 321 cm⁻¹, and number 21. The lowest optical vibration's kinetic energy is 38% Ag, 28% Cd and 20% Se, and the highest one's 83% S and 16% Sn. With the field that a long polar wave brings, the highest frequency in any direction is 336 cm⁻¹.", "Spin–orbit coupling may invert the bands, and these values, which leave it out, could then be far off."]}, "run_times": {"this_property": ["r²SCAN+rVV10 finite-difference Γ-point phonons with their ground state (8 atoms, 180 k-points): 9.0 min on 16 vCPUs (Intel Xeon).", "r²SCAN DFPT permittivity and Born charges with their ground state, 2 runs (8 atoms): 5.8 min (180 k-points, 432-point k-mesh for the field's response in a reduced basis) and 20 min (800 k-points, 2,352-point k-mesh for the field's response in a reduced basis) on 16 vCPUs (AMD EPYC).", "Together these used 9.3 vCPU-hours."]}}